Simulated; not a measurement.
{"material": "amorphous SiO₂/largely crystalline HfO₂ with an oxide layer of 75% Sc and 25% Mo", "family": "dipole layers between amorphous silica and largely crystalline hafnia", "design": {"dopant": "Sc", "codopant": "Mo", "share": 25}, "added_cations_1e14_per_cm2": {"Mo": 1.81, "Sc": 5.44}, "method": "Learned potentials made this structure. NEP89 quenched the two films, and PET-MAD relaxed them, and then, with every mass set to 25 u, melted the middle of the stack at 5000 K, held it at 3200 K for 4.5 ps, cooled it to 1400 K in 9 ps and then to 100 K, and relaxed it. r²SCAN at 500 eV (PAW, Γ point, dipole correction) then relaxed it for up to 12 steps, towards 0.12 eV/Å. Atoms tagged 0 stayed where the potentials put them, and those tagged 2 moved as one body. The undoped stacks' and crystalline oxides' values were calculated beforehand in the DFT code, with the same PAW files. A threshold shift is the vacuum step of a blank, which is the same stack with a layer of HfO₂, less this stack's.", "check_against_measurements": "This method missed its check: for six elements, differences between mean shifts were 0.32 V off, where 0.25 was allowed and predicting no change gives 0.44. That supports a large change's direction, and not its size. The other quantities are unchecked. No measured shift was compared for Mo. Measured with Sc alone, in other stacks: −0.05 V for a whole film of its oxide, with fixed charge taken out (Adachi et al., ECS Transactions 11(4), 157, 2007).", "limits": "There is no silicon channel, gate metal or fixed charge, and the layer was put at the interface by hand. The potentials have no explicit long-range electrostatics. PET-MAD's energies favour large dipoles more than r²SCAN's do, so it probably exaggerates differences between layers. The slab's free faces can set its gap. The melt's height is fixed by an assumed volume for each oxide, which the added thickness mostly repeats.", "note": "This is one small glass. Its step scatters from glass to glass by 0.6 to 1.2 V, depending on the layer, so only the mean of many is a prediction. A state's shares are as the DFT code divides it among the atoms, and another division would give other shares.", "zero_of_the_shifts": "The blank only adds HfO₂ to HfO₂, which should shift nothing, yet its vacuum step lies 0.26 ± 0.05 V from that of the stack with no layer, for an unknown cause. So the zero of these shifts is unsure by about that much, and those from the blank were mostly more negative than the measured ones. This layer's mean shift is negative from the blank and positive from the stack with no layer, so the calculation doesn't show which way it moves a threshold.", "threshold_shift_of_all_cells_V": {"mean": -0.052, "standard_error": 0.078, "cells": 125, "mean_from_the_stack_with_no_layer": 0.204}, "r2SCAN": {"vacuum_step_hafnia_less_silica_eV": -0.756, "slab_gap_eV": 2.307, "highest_filled_state_shares": {"O": 0.95, "Si": 0.0, "Hf": 0.05, "Sc": 0.0, "Mo": 0.0}, "lowest_empty_state_shares": {"O": 0.37, "Si": 0.0, "Hf": 0.05, "Sc": 0.0, "Mo": 0.58}, "threshold_shift_V": -0.334, "largest_force_left_eV_per_angstrom": 0.092, "dopants": {"Mo": {"effective_coordination_number": 4.04, "oxygen_bond_angstrom": 1.796, "share_of_its_oxygens_on_Si": 0.0, "share_of_its_oxygens_on_Hf": 0.78}, "Sc": {"effective_coordination_number": 5.32, "oxygen_bond_angstrom": 2.115, "share_of_its_oxygens_on_Si": 0.25, "share_of_its_oxygens_on_Hf": 0.71}}, "Si_O_Si_bridges": 47, "oxygens_on_one_Si": 3, "O_O_bonds": 0}, "structure_from_the_learned_potentials": {"cell_angstrom": [10.5, 10.5, 29.0], "elements": "O O O Si O O Si Si O O O O O O Si O O Si Si O O O Si O O Si Si Si Si O O O Si Si O O O O O O O O O Si O Si O O O O O O Si Si Si O Si O Si O Si O O Si O Si Si O O O O O O O Hf Hf O O O Hf O O O Hf O Hf Hf O O O O Hf O Hf O O Hf O Hf O Hf O O Hf O Hf O O O O O O Hf O O O O Hf Hf Hf O O O O O Hf O Hf O O O Hf Hf Hf O O Hf O Hf O O O O O O O Sc Sc O O O O Sc O O Sc O O Sc O Mo O O O Mo Sc O", "tags": "01010100010011000111100111110000001010000111001100110011100000001111001121211112211112222111111121111222212212222111221122211112121121122122112111111111111111111111111", "positions_angstrom": [[1.491, 1.993, 8.63], [2.467, 4.059, 10.218], [9.067, 2.102, 5.125], [4.647, 8.923, 11.826], [9.126, 8.83, 7.282], [3.139, 5.072, 12.751], [10.117, 4.784, 8.006], [3.852, 3.66, 6.294], [1.049, 8.034, 7.349], [4.803, 8.379, 10.263], [8.272, 7.332, 5.282], [5.706, 0.946, 7.852], [7.351, 2.126, 9.592], [0.247, 10.151, 8.758], [5.2, 6.271, 6.908], [8.322, 10.027, 5.087], [3.523, 3.583, 7.854], [0.684, 0.952, 9.568], [2.044, 4.738, 11.628], [0.554, 4.12, 12.041], [8.353, 8.629, 11.582], [2.605, 4.09, 5.381], [10.39, 8.672, 8.285], [1.533, 0.426, 10.831], [9.229, 6.165, 11.611], [8.505, 2.13, 10.738], [7.511, 9.988, 11.134], [9.769, 4.659, 11.193], [1.323, 4.971, 5.756], [8.034, 4.657, 5.478], [4.728, 7.453, 5.902], [4.507, 6.543, 8.356], [7.152, 0.854, 8.603], [3.943, 8.838, 6.198], [1.461, 6.167, 11.105], [4.949, 4.838, 6.204], [10.044, 4.715, 9.595], [9.481, 3.463, 7.302], [6.614, 1.457, 5.406], [8.233, 0.871, 7.384], [0.058, 4.29, 5.016], [7.334, 10.033, 9.534], [2.411, 1.883, 12.805], [3.843, 7.914, 9.033], [1.112, 4.947, 7.384], [1.286, 8.006, 5.736], [9.907, 1.796, 10.054], [3.594, 1.848, 10.2], [4.82, 10.1, 5.771], [6.773, 6.34, 7.169], [8.581, 3.569, 11.464], [9.922, 7.773, 9.557], [9.26, 3.594, 5.685], [5.319, 1.043, 6.261], [2.811, 2.877, 9.167], [3.008, 8.04, 12.243], [2.897, 1.064, 11.502], [9.29, 6.03, 7.367], [9.034, 8.709, 5.658], [0.013, 8.662, 5.008], [8.076, 6.075, 6.285], [2.578, 8.879, 5.348], [1.52, 6.485, 5.259], [8.101, 0.973, 5.761], [6.208, 9.73, 12.012], [1.838, 7.701, 11.204], [9.594, 7.668, 11.124], [2.348, 8.035, 9.718], [3.565, 8.89, 7.777], [4.25, 2.17, 5.865], [3.867, 10.35, 11.914], [8.192, 0.846, 11.704], [6.905, 5.378, 23.285], [3.694, 6.616, 19.368], [4.193, 5.615, 23.385], [4.33, 10.036, 19.358], [0.41, 9.096, 16.5], [1.678, 9.945, 14.422], [6.579, 6.98, 19.983], [4.309, 1.712, 23.425], [8.217, 0.263, 23.427], [5.347, 1.709, 14.543], [0.486, 1.996, 18.052], [5.611, 8.311, 16.377], [8.577, 2.37, 18.368], [6.974, 7.305, 22.599], [1.411, 3.571, 21.816], [5.271, 7.328, 23.818], [10.491, 3.495, 23.404], [6.703, 6.988, 14.92], [1.264, 7.053, 20.098], [0.986, 5.503, 16.049], [6.565, 9.703, 15.138], [2.615, 9.719, 16.27], [8.429, 1.262, 21.034], [1.531, 6.868, 17.426], [9.567, 9.085, 23.22], [2.501, 4.377, 17.24], [1.913, 5.532, 18.899], [5.413, 8.467, 18.396], [2.414, 2.48, 18.006], [8.033, 8.063, 23.992], [8.32, 6.188, 21.454], [9.183, 5.114, 22.979], [5.7, 1.961, 21.992], [7.05, 3.603, 18.231], [2.723, 2.121, 22.343], [4.903, 5.402, 21.57], [0.745, 10.226, 19.973], [2.339, 5.027, 22.822], [2.988, 0.004, 23.584], [8.492, 9.018, 21.51], [6.395, 3.883, 21.837], [3.792, 8.178, 15.497], [3.423, 9.724, 21.158], [7.728, 8.212, 17.043], [10.266, 6.774, 23.465], [4.182, 8.942, 23.054], [7.925, 6.149, 16.271], [8.94, 9.834, 16.204], [4.64, 3.662, 23.9], [5.501, 0.022, 23.545], [8.028, 3.302, 22.883], [9.044, 8.863, 14.4], [9.34, 7.626, 19.154], [9.134, 5.765, 19.655], [7.694, 5.563, 18.218], [9.394, 1.807, 22.762], [3.644, 1.351, 19.03], [0.215, 0.357, 23.372], [7.527, 3.967, 20.207], [9.776, 1.065, 19.519], [6.837, 0.122, 21.919], [9.556, 2.587, 16.526], [4.728, 10.32, 16.76], [2.886, 7.355, 23.28], [1.696, 0.225, 21.851], [5.203, 7.854, 12.978], [1.303, 6.832, 22.073], [5.808, 8.776, 21.652], [0.361, 1.891, 21.227], [0.02, 5.073, 21.306], [0.845, 8.801, 22.188], [6.328, 10.453, 19.812], [2.116, 3.717, 19.859], [0.492, 3.555, 15.508], [3.576, 6.779, 13.766], [1.423, 1.521, 14.514], [8.016, 4.015, 16.311], [10.485, 4.976, 18.342], [5.545, 6.312, 17.067], [5.282, 4.479, 18.991], [0.471, 8.342, 14.44], [5.692, 2.392, 17.199], [0.427, 8.294, 11.886], [7.574, 8.804, 19.225], [9.739, 6.391, 15.631], [9.038, 10.119, 18.313], [7.104, 8.489, 13.641], [10.088, 1.005, 15.426], [5.35, 6.276, 18.918], [1.678, 6.656, 14.55], [2.643, 9.33, 18.22], [2.505, 1.3, 16.243], [5.921, 1.074, 15.984], [0.686, 8.555, 18.665], [7.777, 1.14, 16.164]]}, "structure_after_r2SCAN": {"cell_angstrom": [10.5, 10.5, 29.0], "elements": "O O O Si O O Si Si O O O O O O Si O O Si Si O O O Si O O Si Si Si Si O O O Si Si O O O O O O O O O Si O Si O O O O O O Si Si Si O Si O Si O Si O O Si O Si Si O O O O O O O Hf Hf O O O Hf O O O Hf O Hf Hf O O O O Hf O Hf O O Hf O Hf O Hf O O Hf O Hf O O O O O O Hf O O O O Hf Hf Hf O O O O O Hf O Hf O O O Hf Hf Hf O O Hf O Hf O O O O O O O Sc Sc O O O O Sc O O Sc O O Sc O Mo O O O Mo Sc O", "tags": "01010100010011000111100111110000001010000111001100110011100000001111001121211112211112222111111121111222212212222111221122211112121121122122112111111111111111111111111", "positions_angstrom": [[1.491, 1.993, 8.63], [2.46, 3.976, 10.188], [9.067, 2.102, 5.125], [4.727, 8.823, 11.776], [9.126, 8.83, 7.282], [3.272, 4.866, 12.655], [10.117, 4.784, 8.006], [3.852, 3.66, 6.294], [1.049, 8.034, 7.349], [4.874, 8.355, 10.195], [8.272, 7.332, 5.282], [5.706, 0.946, 7.852], [7.386, 2.126, 9.585], [0.205, 10.153, 8.772], [5.2, 6.271, 6.908], [8.322, 10.027, 5.087], [3.523, 3.583, 7.854], [0.704, 0.94, 9.572], [2.094, 4.631, 11.609], [0.581, 4.08, 12.033], [8.456, 8.63, 11.496], [2.605, 4.09, 5.381], [10.39, 8.672, 8.285], [1.612, 0.364, 10.766], [9.288, 6.154, 11.618], [8.523, 2.122, 10.749], [7.55, 9.972, 11.123], [9.8, 4.635, 11.196], [1.323, 4.971, 5.756], [8.034, 4.657, 5.478], [4.728, 7.453, 5.902], [4.507, 6.543, 8.356], [7.152, 0.854, 8.603], [3.943, 8.838, 6.198], [1.561, 6.091, 11.115], [4.949, 4.838, 6.204], [10.051, 4.702, 9.595], [9.481, 3.463, 7.302], [6.614, 1.457, 5.406], [8.233, 0.871, 7.384], [0.058, 4.29, 5.016], [7.342, 10.034, 9.526], [2.517, 1.802, 12.712], [3.866, 7.909, 9.017], [1.112, 4.947, 7.384], [1.286, 8.006, 5.736], [9.952, 1.783, 10.12], [3.665, 1.78, 10.116], [4.82, 10.1, 5.771], [6.773, 6.34, 7.169], [8.596, 3.564, 11.473], [9.977, 7.717, 9.526], [9.26, 3.594, 5.685], [5.319, 1.043, 6.261], [2.839, 2.824, 9.141], [3.125, 7.944, 12.203], [2.994, 0.978, 11.422], [9.29, 6.03, 7.367], [9.034, 8.709, 5.658], [0.013, 8.662, 5.008], [8.076, 6.075, 6.285], [2.578, 8.879, 5.348], [1.52, 6.485, 5.259], [8.101, 0.973, 5.761], [6.278, 9.626, 12.0], [1.932, 7.621, 11.194], [9.681, 7.639, 11.093], [2.383, 7.988, 9.705], [3.565, 8.89, 7.777], [4.25, 2.17, 5.865], [3.949, 10.256, 11.836], [8.19, 0.839, 11.708], [7.011, 5.014, 23.035], [3.848, 6.282, 19.079], [4.299, 5.251, 23.135], [4.459, 9.664, 19.142], [0.531, 8.771, 16.3], [1.842, 9.679, 14.257], [6.697, 6.617, 19.736], [4.415, 1.348, 23.174], [8.323, -0.101, 23.177], [5.549, 1.345, 14.234], [0.639, 1.653, 17.844], [5.784, 7.981, 16.163], [8.71, 2.048, 18.149], [7.08, 6.941, 22.348], [1.516, 3.207, 21.566], [5.377, 6.964, 23.568], [10.596, 3.131, 23.154], [6.859, 6.669, 14.659], [1.436, 6.7, 19.851], [1.146, 5.165, 15.791], [6.801, 9.386, 14.984], [2.785, 9.436, 16.066], [8.544, 0.897, 20.789], [1.654, 6.516, 17.18], [9.673, 8.722, 22.97], [2.646, 4.03, 16.998], [2.065, 5.189, 18.643], [5.57, 8.128, 18.153], [2.564, 2.154, 17.822], [8.139, 7.699, 23.741], [8.426, 5.824, 21.204], [9.289, 4.751, 22.729], [5.806, 1.598, 21.741], [7.157, 3.249, 17.971], [2.829, 1.758, 22.093], [5.009, 5.038, 21.32], [0.86, 9.864, 19.714], [2.444, 4.664, 22.572], [3.093, -0.36, 23.334], [8.598, 8.655, 21.26], [6.501, 3.52, 21.587], [3.952, 7.87, 15.302], [3.526, 9.358, 20.912], [7.887, 7.826, 16.826], [10.372, 6.411, 23.214], [4.288, 8.578, 22.804], [8.056, 5.794, 16.016], [9.031, 9.513, 16.007], [4.746, 3.298, 23.649], [5.607, -0.341, 23.295], [8.134, 2.938, 22.633], [9.19, 8.525, 14.21], [9.478, 7.235, 18.924], [9.244, 5.373, 19.408], [7.801, 5.203, 17.964], [9.5, 1.443, 22.511], [3.791, 0.986, 18.822], [0.321, -0.007, 23.122], [7.615, 3.608, 19.948], [9.897, 0.726, 19.278], [6.943, -0.242, 21.669], [9.698, 2.272, 16.327], [4.885, 10.005, 16.49], [2.992, 6.991, 23.03], [1.802, -0.138, 21.601], [5.333, 7.66, 12.804], [1.408, 6.469, 21.823], [5.913, 8.412, 21.401], [0.473, 1.535, 20.971], [0.125, 4.713, 21.054], [0.95, 8.438, 21.937], [6.447, 10.092, 19.578], [2.253, 3.381, 19.62], [0.657, 3.186, 15.284], [3.758, 6.563, 13.638], [1.538, 1.269, 14.389], [8.147, 3.672, 16.066], [10.62, 4.612, 18.104], [5.698, 5.976, 16.782], [5.384, 4.122, 18.7], [0.62, 8.066, 14.3], [5.778, 2.106, 16.886], [0.525, 8.224, 11.849], [7.73, 8.434, 19.017], [9.881, 6.004, 15.399], [9.124, 9.776, 18.09], [7.27, 8.19, 13.443], [10.216, 0.673, 15.253], [5.497, 5.917, 18.637], [1.824, 6.395, 14.354], [2.799, 8.963, 17.991], [2.669, 1.002, 16.063], [6.064, 0.767, 15.721], [0.825, 8.193, 18.433], [7.909, 0.838, 15.965]]}, "run_times": ["melt and quench of 2 cells with the learned potential PET-MAD, 64 runs (167 atoms): 2,486 to 5,265 s each on 4 vCPUs (AMD EPYC, Intel Xeon).", "r²SCAN relaxation, 127 runs (167 atoms): 100 to 968 s each on 16 vCPUs (AMD EPYC, Intel Xeon).", "HSE06 single point, 4 runs (167 atoms): 435 to 449 s each on 16 vCPUs (AMD EPYC)."]}